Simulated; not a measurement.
{"formula": "Ti2ON", "space_group": "P4/mmm", "property": "core-level shift in X-ray photoemission", "of": {"line": "O 1s", "reference": "IrO₂, in space group 136"}, "method": {"name": "r²SCAN without spin–orbit coupling, with a core electron lifted to the Fermi level on one atom in a supercell of 64 atoms, and the valence electrons relaxed (ΔSCF). Our own script subtracts the reference crystal's result", "program": "VASP 6.6.1", "known_error": "Our only tests on magnets were ten lines of Fe, Co, Ni, NiO, Co₃Sn₂S₂, CuBi₂O₄ and VN (to which r²SCAN gives moments), of which divalent Cu's lay 1.5 eV below the measured one, and the others from 0.7 below to 0.4 above, while in ionic oxides without moments most lines were about 1 eV too high."}, "notes": ["The spins were started in the crystal's antiferromagnetic order. The reference, IrO₂, is calculated with no moments allowed, so any shift includes what the moments themselves do.", "A positive shift is a higher binding energy than the reference's. The initial-state part is from the level's depth in the ground state, and the screening part is positive where the hole is screened less well than in the reference. Satellites, vibrations and surfaces are left out.", "The level's depth is from the crystal's own cell, and the screening part from two runs of the supercell with the same settings, with the hole and without. There the hole's atom is a species of its own, and the others may have softer PAW files.", "The reference was calculated at its measured structure."], "caution": "The crystal's structure or ground state is in some doubt; see the notes after the results.", "structure": {"cell": {"a": 3, "c": 4.247}, "sites": [["Ti", "1a", 0, 0, 0], ["Ti", "1d", 0.5, 0.5, 0.5], ["O", "1b", 0, 0, 0.5], ["N", "1c", 0.5, 0.5, 0]], "relaxed_in": "r²SCAN", "starting_structure": "an ordered model of a disordered alloy, made by putting other elements into a structure from the Materials Project or the Crystallography Open Database and relaxing it with the learned potential PET-OMat"}, "values": {"binding_energy_from_the_fermi_level_eV": 532.3, "binding_energy_shift_eV": 2.3, "initial_state_part_eV": 1.84, "screening_part_eV": 0.46, "counted_from": "the Fermi level", "reference_counted_from": "the Fermi level"}, "ground_state": {"method": "r²SCAN", "program": "our DFT code", "energy_above_hull_meV_per_atom": 130, "magnetic_order": "antiferromagnetic", "kind_of_order_is_decided_in_this_method": false}, "notes_on_the_results": {"notes": ["The remaining notes are on the crystal's structure and ground state.", "The magnetic order is undecided, since the lowest states are too close to rank with confidence. Only some starts reach its moments, and DFT often gives such a metal moments that the real one lacks, so this one's may not be real."]}, "run_times": {"this_property": ["VASP, r²SCAN ground state with its core levels, 2 runs: 61 s (6 atoms, 1,408 k-points) and 7.2 min (8 atoms, 1,152 k-points, spin-polarised) on 16 vCPUs (AMD EPYC).", "VASP, r²SCAN ΔSCF core-level binding energy from a ground state and a core-hole run, 2 runs: 15 min (48 atoms, 75 k-points) and 1.8 h (64 atoms, 36 k-points, spin-polarised) on 16 vCPUs (Intel Xeon).", "Together these used 35 vCPU-hours.", "Its runs, timed or not, include those on its reference."]}}